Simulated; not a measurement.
{"formula": "MnSn2(BO3)2", "space_group": "C2/m", "property": "orbital make-up of the electronic states", "method": {"name": "r²SCAN+U+rVV10 (U = 1.7 eV on Mn), with Löwdin's projections of the states", "program": "our DFT code", "known_error": "In our tests on eleven compounds of Cr to Ni, VASP's U, which acts on other orbitals than our DFT code's, gave the d states 1 to 9 points more of the valence edge, in one made the lowest empty state another band's, and moved the d states' centre up by up to 0.4 eV and the anion's p down by up to 0.6 in the five where those were compared, while another choice of orbitals often changes a share by 10 to 60% of itself."}, "notes": ["Our DFT code projects the states on free atoms' orbitals, made orthogonal by Löwdin's method, and our own script averages over energy, so counts and shares are approximate.", "A shell's centre is the mean energy of the middle 80% of its filled states, over all its element's atoms, and its marks are the means around their 10% and 90% points. Its count includes its share of the bonds, so a formally empty shell has one too.", "What a shell has below the lowest energy that is counted, as in the 2s bands of N, O and F, is left out, so its count can be short.", "Energies are from the valence-band top, and states are counted down to −12 eV, or −17 for Sn 5s. A shell may have gaps between its marks, so its centre is a mean and needn't be a level. Weight in a distant band can pull a mark far out, and the centre too.", "The U lowers the filled states of the shell that it acts on and raises the empty ones, so these figures depend on its size.", "The shares of the highest filled and the lowest empty state are means over any states that are degenerate with them. Those within 0.3 eV can differ, since a flatter band nearby can outweigh that state.", "The rest of the states lies in shells that aren't named, such as most elements' outer s, or in no orbital, as between the atoms. Most metals' empty p shells aren't projected on, so their neighbours' counts and shares take in part of that weight.", "These states are calculated without spin–orbit coupling, which would split Sn 5p.", "The remaining notes are on the crystal's structure and ground state.", "In our tests on oxides of divalent Mn or Ni, the gap in r²SCAN with a U was mostly too narrow, by up to 1.8 eV.", "r²SCAN+U+rVV10 can choose the wrong magnetic order, or give one to a crystal that really has none."], "caution": "The crystal's structure or ground state is in some doubt; see the notes after the results.", "structure": {"cell": {"a": 8.235, "b": 5.677, "c": 6.223, "beta": 96.29}, "sites": [["Mn", "2a", 0, 0, 0], ["Sn", "4i", 0.2966, 0, 0.6755], ["B", "4i", 0.4001, 0, 0.156], ["O", "4i", 0.2617, 0, 0.0133], ["O", "8j", -0.0186, 0.2952, 0.2271]], "relaxed_in": "r²SCAN+U+rVV10 (U = 1.7 eV on Mn)", "starting_structure": "a calculated one from the Alexandria database"}, "values": {"filled_shells": {"Mn 3d": {"electrons_per_atom": 5.2, "centre_eV": -2.1, "lower_mark_eV": -4.9, "upper_mark_eV": -0.2}, "Sn 5s": {"electrons_per_atom": 1.6, "centre_eV": -4.49, "lower_mark_eV": -8.2, "upper_mark_eV": -0.8}, "Sn 5p": {"electrons_per_atom": 1.2, "centre_eV": -3.45, "lower_mark_eV": -6.7, "upper_mark_eV": -1.0}, "B 2p": {"electrons_per_atom": 1.0, "centre_eV": -5.85, "lower_mark_eV": -7.4, "upper_mark_eV": -3.5}, "O 2p": {"electrons_per_atom": 5.0, "centre_eV": -4.2, "lower_mark_eV": -7.2, "upper_mark_eV": -1.5}}, "shares_within_0.3_eV_of_the_valence_band_top_percent": {"Mn 3d": 51, "O 2p": 38, "Sn 5s": 3, "Sn 5p": 3, "B 2p": 1, "the rest": 4}, "shares_within_0.3_eV_of_the_conduction_band_bottom_percent": {"Sn 5p": 78, "O 2p": 10, "B 2p": 2, "Sn 5s": 1, "Mn 3d": 1, "the rest": 8}, "shares_of_the_highest_filled_state_percent": {"Mn 3d": 46, "O 2p": 39, "Sn 5s": 6, "Sn 5p": 5, "the rest": 4}, "shares_of_the_lowest_empty_state_percent": {"Sn 5p": 80, "O 2p": 8, "B 2p": 2, "Mn 3d": 1, "the rest": 9}}, "ground_state": {"method": "r²SCAN+U+rVV10", "program": "our DFT code", "energy_above_hull_meV_per_atom": 156, "magnetic_order": "antiferromagnetic"}, "notes_on_the_results": {"notes": ["The remaining notes are on the crystal's structure and ground state.", "The crystal's relaxation moved far from the starting structure."]}, "run_times": {"this_property": ["Our DFT code, r²SCAN+U+rVV10 single point with density of states (22 atoms, 96 k-points, 768-point k-mesh for the density of states, spin-polarised): 4.6 min on 16 vCPUs (AMD EPYC)."]}}